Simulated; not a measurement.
{"formula": "La2Mn2O3Se2", "space_group": "I4/mmm", "property": "band gap", "method": {"name": "HSE06, without phonons or spin–orbit coupling", "program": "dft", "known_error": "In our tests on 44 magnetic insulators of 3d metals, HSE06 missed the measured gap, mostly an edge of absorption, by 0.7 eV on average, and was usually too wide."}, "notes": ["Whether the gap is direct is judged in the zone of the magnetic cell, which is twice as large as the crystal's primitive cell and folds its bands.", "Excitations within a partly filled d shell can absorb light far below this gap.", "The remaining notes are on the crystal's structure and ground state.", "r²SCAN can choose the wrong magnetic order, or give one to a crystal that really has none."], "values": {"band_gap_eV": 2.54, "gap_type": "indirect", "least_direct_gap_eV": 3.01}, "measured": ["Measured: optical gap 1.38 eV (powder, absorption onset).", "Measured: optical gap 1.56 eV (single crystal, dark exciton)."], "structure": {"cell": {"a": 4.11, "c": 19.157}, "sites": [["La", "4e", 0, 0, 0.1867], ["Mn", "4c", 0, 0.5, 0], ["O", "2a", 0, 0, 0], ["O", "4d", 0, 0.5, 0.25], ["Se", "4e", 0, 0, 0.4011]], "relaxed_in": "r²SCAN", "starting_structure": "a calculated one from the Materials Project"}, "ground_state": {"method": "r²SCAN", "program": "dft", "energy_above_hull_meV_per_atom": 0, "band_gap_eV": 1.32, "magnetic_order": "antiferromagnetic"}, "run_times": {"this_property": ["HSE06 single point with band energies (18 atoms, 36 k-points, bands at 2 k-points, spin-polarised): 9.1 min on 16 vCPUs (Intel Xeon)."]}}